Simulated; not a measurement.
{"formula": "C9H10BF4NO2", "space_group": "P-1", "property": "band gap", "method": {"name": "HSE06, without phonons or spin–orbit coupling, but for the values that name the coupling", "program": "dft", "known_error": ""}, "notes": ["HSE06's band edges were sought on its k-mesh, at points where the ground state's bands lie at or near their edges, and where its own levels pointed to a narrower gap. So a place that symmetry doesn't fix is usually taken from those bands, and is only rough.", "Coordinates of k are in the reciprocal axes of the conventional cell."], "values": {"band_gap_eV": 3.65, "gap_type": "indirect", "valence_top_at": "zone-boundary point k = (0, 0, 0.5)", "conduction_bottom_at": "near k = (0.43, −0.6, 0.33)", "least_direct_gap_eV": 3.73, "least_direct_gap_at": "zone-boundary point k = (0, 0.5, −0.5)", "band_gap_with_spin_orbit_eV": 3.65}, "structure": {"cell": {"a": 7.021, "b": 8.967, "c": 9.672, "alpha": 115.92, "beta": 101.65, "gamma": 103.07}, "sites": [["C", "2i", 0.2381, 0.3893, 0.0082], ["C", "2i", 0.2413, 0.3523, 0.1407], ["C", "2i", 0.251, 0.5277, 0.6303], ["C", "2i", 0.2502, 0.6956, 0.6673], ["C", "2i", 0.2535, 0.4795, 0.7482], ["C", "2i", 0.2554, 0.8171, 0.8198], ["C", "2i", 0.2562, 0.5981, 0.9033], ["C", "2i", 0.2561, 0.5508, 0.0291], ["C", "2i", 0.2592, 0.7677, 0.9374], ["H", "2i", 0.1255, 0.7895, 0.5233], ["H", "2i", 0.2198, 0.2786, 0.8922], ["H", "2i", 0.2402, 0.1674, 0.1878], ["H", "2i", 0.2353, 0.6424, 0.4322], ["H", "2i", 0.2512, 0.4371, 0.511], ["H", "2i", 0.256, 0.349, 0.7188], ["H", "2i", 0.2551, 0.9477, 0.847], ["H", "2i", 0.2624, 0.8605, 0.0573], ["H", "2i", 0.2704, 0.6551, 0.1482], ["H", "2i", 0.3813, 0.8484, 0.5785], ["B", "2i", 0.2151, 0.0326, 0.406], ["O", "2i", 0.2274, 0.1852, 0.0939], ["O", "2i", 0.2558, 0.4561, 0.2803], ["N", "2i", 0.2463, 0.7462, 0.5425], ["F", "2i", 0.0532, 0.0993, 0.4098], ["F", "2i", 0.1359, 0.8485, 0.3217], ["F", "2i", 0.3508, 0.0992, 0.563], ["F", "2i", 0.3286, 0.0901, 0.3199]], "relaxed_in": "r²SCAN+rVV10", "starting_structure": "a measured one from the Crystallography Open Database"}, "ground_state": {"method": "r²SCAN+rVV10", "program": "dft", "energy_above_hull_meV_per_atom": 154, "band_gap_eV": 2.95, "magnetic_order": "none"}, "notes_on_the_results": {"notes": ["Spin–orbit coupling doesn't change the gap in r²SCAN on this structure, and so is taken not to change HSE06's.", "The remaining notes are on the crystal's structure and ground state.", "Its volume ends 7% smaller than in the measured structure from which it began. The calculation leaves out thermal and zero-point expansion."]}, "run_times": {"this_property": ["HSE06 single point with band energies (54 atoms, 36 k-points, bands at 7 k-points): 27 s on 32 vCPUs (AMD EPYC).", "r²SCAN single point, 2 runs (54 atoms): 10 s (36 k-points) and 18 s (96 k-points) on 16 vCPUs (AMD EPYC).", "r²SCAN single point with band energies, 3 runs (54 atoms, 36 k-points): from 10 s (bands at 30 k-points) to 20 s (bands at 93 k-points) on 16 vCPUs (AMD EPYC), summing to 46 s.", "r²SCAN+SOC single point with band energies (54 atoms, 36 k-points, with a search for the band edges over many further k-points): 33 s on 16 vCPUs (AMD EPYC).", "Together these used 43 vCPU-minutes.", "Of these, the runs added for a study of the band edges with spin–orbit coupling (methods run: r²SCAN, r²SCAN+SOC) used 29 vCPU-minutes.", "A calculation may also rest on runs that weren't added for it."]}}